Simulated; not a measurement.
{"formula": "CrBr2Cl", "space_group": "C2/m", "property": "refractive index and optical absorption", "method": {"name": "r²SCAN+U+rVV10 by independent particles, moved to HSE06's gap, without excitons, local fields, phonons or spin–orbit coupling", "program": "dft", "known_error": "We have no test on magnets, and in our tests on 54 other crystals with direct gaps over 1.2 eV, it missed the refractive index measured below the gap by 3% on average."}, "notes": ["In a magnet one shift for all transitions is crude, and those within an ion's own shell, which colour many such crystals, are missing. Local fields would lower the index and the absorption most for light polarised perpendicular to its layers. In our tests on four layered semiconductors, that index less the one within the layers was 0.2 to 0.6 too high, so a large birefringence may be half the real one, and a small one many times too small or of the wrong sign.", "The onsets share the error of HSE06's gap. In our tests on 44 magnetic insulators of 3d metals, HSE06 missed the measured gap, mostly an edge of absorption, by 0.7 eV on average, and was usually too wide.", "Coordinates of k are in the reciprocal axes of the conventional cell.", "The remaining notes are on the crystal's structure and ground state.", "In our tests on five chlorides and bromides, the gap in r²SCAN with a U was up to 1.5 eV too narrow.", "r²SCAN+U+rVV10 can choose the wrong magnetic order, or give one to a crystal that really has none."], "caution": "The crystal's structure or ground state is in some doubt; see the notes after the results.", "structure": {"cell": {"a": 6.301, "b": 10.645, "c": 6.412, "beta": 108.33}, "sites": [["Cr", "4g", 0, 0.163, 0], ["Br", "8j", 0.2506, 0.1742, 0.7646], ["Cl", "4i", 0.2098, 0, 0.2208]], "relaxed_in": "r²SCAN+U+rVV10 (U = 1 eV on Cr)", "starting_structure": "a calculated one from the Open Quantum Materials Database"}, "values": {"refractive_index_at_long_wavelengths": 2.11, "electronic_permittivity": 4.47, "refractive_index_at_589_nm": 2.23, "refractive_index_at_589_nm_by_polarisation": {"at 37° from c": 2.13, "along b": 2.23, "at 19° from a": 2.32}, "birefringence_at_long_wavelengths": 0.144, "birefringence_at_589_nm": 0.191, "abbe_number": 12, "onset_of_direct_absorption_at_1_per_μm_eV": 3.24, "onset_above_band_gap_eV": 0.24, "onset_of_direct_absorption_at_10_per_μm_eV": 3.42, "direct_absorption_at_589_nm_per_μm": 0, "efficiency_of_an_ideal_solar_cell_0.5_μm_thick_by_direct_absorption_percent": 2.5}, "ground_state": {"method": "r²SCAN+U+rVV10", "program": "dft", "energy_above_hull_meV_per_atom": 5, "magnetic_order": "ferromagnetic", "kind_of_order_is_decided_in_this_method": false}, "notes_on_the_results": {"notes": ["Every transition is moved up by 0.97 eV, which makes the least direct gap 3.05 eV, as in HSE06. The band gap in HSE06 is 3.00 eV, and without phonons nothing is absorbed between the two.", "The transition across r²SCAN+U+rVV10's least direct gap, at a point near k = (0.32, 1, −0.35), is forbidden or nearly so: its Kane energy 2|p|²/m is under 0.01 eV. The first transition at that point whose mean Kane energy is 1 eV or more lies 2.11 eV higher.", "The polarisations' onsets lie close together: their spread, from where one reaches 1 per μm to where all do, is 0.08 eV.", "Up to 10 eV, the mean ε₂, smoothed by 0.1 eV, has peaks of 3.7 at 3.8 eV and 5.1 at 5.0 eV.", "Sunlight (AM1.5G) offers 1.8 mA/cm² above the band gap of 3.00 eV, of which a film 500 nm thick on a mirror, with no reflection at its front, absorbs 1.0. With only the radiative loss of a perfect absorber with that gap, a film's efficiency would be 2.5%.", "The remaining notes are on the crystal's structure and ground state.", "The magnetic order is undecided, since the lowest states are too close to rank with confidence.", "The gap depends on the order: in r²SCAN+U+rVV10 and on the same k-points, another state, with opposed spins and no net moment, has a gap that is 0.21 eV wider."]}, "run_times": {"this_property": ["HSE06 single point with band energies (8 atoms, 36 k-points, bands at 10 k-points, spin-polarised): 16 s on 16 vCPUs (AMD EPYC).", "r²SCAN+U+rVV10 single point with independent-particle optics (8 atoms, 192 k-points, 86 bands, k·p interpolation between the k-points, spin-polarised): 33 s on 16 vCPUs (AMD EPYC).", "r²SCAN+U+rVV10 single point with independent-particle optics (8 atoms, 192 k-points, 1 k-point for the optics, 25 empty bands, spin-polarised): 33 s on 16 vCPUs (Intel Xeon).", "Together these used 22 vCPU-minutes."]}}